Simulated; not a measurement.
{"formula": "Ac2NiOsO8", "space_group": "P-1", "property": "refractive index and optical absorption", "method": {"name": "r²SCAN+U by independent particles, moved to HSE06's gap, without excitons, local fields, phonons or spin–orbit coupling", "program": "dft", "known_error": "We have no test on magnets, and in our tests on 54 other crystals with direct gaps over 1.2 eV, it missed the refractive index measured below the gap by 3% on average."}, "notes": ["In a magnet one shift for all transitions is crude, and those within an ion's own shell, which colour many such crystals, are missing. If p, d or f levels of Os form a band edge, spin–orbit coupling mixes them, which can brighten a weak or forbidden transition, though not one that parity forbids, and can shrink the spread between polarisations.", "HSE06 can hold up moments and open a false gap in a compound that is really a metal, as many with one d electron or a mixed valence are.", "The onsets share the error of HSE06's gap. In our tests on 44 magnetic insulators of 3d metals, HSE06 missed the measured gap, mostly an edge of absorption, by 0.7 eV on average, and was usually too wide.", "The remaining notes are on the crystal's structure and ground state.", "In our tests on oxides of divalent Mn or Ni, the gap in r²SCAN with a U was mostly too narrow, by up to 1.8 eV.", "r²SCAN+U can choose the wrong magnetic order, or give one to a crystal that really has none."], "caution": "Some of these results are doubtful; see the notes after them.", "structure": {"cell": {"a": 4.38, "b": 5.393, "c": 7.198, "alpha": 83.55, "beta": 87.02, "gamma": 83.4}, "sites": [["Ni", "1a", 0, 0, 0], ["Ac", "2i", 0.3045, 0.4809, 0.7612], ["Os", "1b", 0, 0, 0.5], ["O", "2i", 0.1896, 0.0156, 0.7302], ["O", "2i", 0.2043, 0.6808, 0.0566], ["O", "2i", 0.2125, 0.2476, 0.3773], ["O", "2i", 0.2962, 0.7514, 0.4413]], "relaxed_in": "r²SCAN+U (U = 2.4 eV on Ni)", "starting_structure": "a calculated one from the Alexandria database"}, "values": {"refractive_index_at_long_wavelengths": 2.91, "electronic_permittivity": 8.47, "refractive_index_at_589_nm": 3.18, "refractive_index_at_589_nm_by_polarisation": {"at 15° from c": 2.39, "at 11° from b": 3.39, "nearly perpendicular to the bc plane": 3.67}, "birefringence_at_long_wavelengths": 0.58, "birefringence_at_589_nm": 1.278, "abbe_number": null, "onset_of_direct_absorption_at_1_per_μm_eV": 1.17, "onset_above_band_gap_eV": 0.04, "onset_of_direct_absorption_at_10_per_μm_eV": 1.41, "direct_absorption_at_589_nm_per_μm": 12, "efficiency_of_an_ideal_solar_cell_0.5_μm_thick_by_direct_absorption_percent": 31.6}, "ground_state": {"method": "r²SCAN+U", "program": "dft", "energy_above_hull_meV_per_atom": 77, "magnetic_order": "antiferromagnetic"}, "notes_on_the_results": {"notes": ["Every transition is moved up by 0.54 eV, which makes the least direct gap 1.17 eV, as in HSE06. The band gap in HSE06 is 1.13 eV, and without phonons nothing is absorbed between the two.", "The transition across r²SCAN+U's least direct gap is weak: its Kane energy 2|p|²/m is 0.22 eV, as a mean over polarisations. The first transition at that point whose mean Kane energy is 1 eV or more lies 1.09 eV higher.", "Some polarisation reaches 1 per μm at 1.17 eV, and at 1.37 eV all of them do, a spread of 0.20 eV. The first polarisation lies at 15° from c and the last at 30° from a, 88° apart.", "Up to 8 eV, the mean ε₂, smoothed by 0.1 eV, has peaks of 6.6 at 1.6 eV and 8.4 at 2.8 eV.", "Light of 589 nm lies above the direct gap, so the index there is the real part of a complex one, which we haven't tested and which can change fast with the wavelength. The mean index rises by 0.2981 from 656 to 486 nm, for an Abbe number of 7.3, which doesn't count, since the crystal absorbs at or near those wavelengths.", "Sunlight (AM1.5G) offers 43.4 mA/cm² above the band gap of 1.13 eV, of which a film 500 nm thick on a mirror, with no reflection at its front, absorbs 41.1. With only the radiative loss of a perfect absorber with that gap, a film's efficiency would be 31.6%."]}, "run_times": {"this_property": ["HSE06 single point with band energies (24 atoms, 12 k-points, bands at 7 k-points, spin-polarised): 2.0 min on 32 vCPUs (Intel Xeon).", "r²SCAN+U single point with independent-particle optics, 2 runs (24 atoms, 150 k-points, spin-polarised): 2.8 min (1 k-point for the optics, 99 empty bands) and 77 min (140 empty bands, k·p interpolation between the k-points) on 16 vCPUs (Intel Xeon).", "Together these used 22 vCPU-hours."]}}